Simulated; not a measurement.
{"formula": "Y4ScAl2", "space_group": "R-3m", "property": "magnetic ground state among collinear orders", "method": {"name": "r²SCAN", "program": "dft", "known_error": "On metals with no moment on V to Ni or in an f shell in our tests, it told rightly whether a magnet has a net moment or is an antiferromagnet in 4 of 7, gave moments to 7 of 18 that have no magnetic order, and made weak magnets' moments several times too large. Its competing phases and elements may have used any of our builds. Put on one zero, their energies agreed within 0.13 meV per atom in nine of ten, but about one magnetic run in fifty ended in another state."}, "notes": ["The moments are spins alone, and a site's is that within a sphere whose radius is about 0.4 of its atom's shortest bond.", "A label such as Y1 counts that element's sites, in the structure's order.", "The polarisation is averaged over about 0.1 eV."], "caution": "Some of these results are doubtful; see the notes after them.", "values": {"magnetic_order": "ferromagnetic", "kind_of_order_is_decided_in_this_method": true, "net_moment_μB_per_formula_unit": 2.12, "magnetisation_T": 0.13, "site_moments_μB": {"Y1": 0.26, "Y2": 0.13, "Sc": 0.47, "Al": -0.05}, "spin_polarisation_at_fermi_level_percent": 46, "list_of_orders": [{"order": "parallel spins", "energy_meV_per_magnetic_atom": 0}, {"order": "spins opposed in 1/3 of the Y1–Y1 pairs at 3.38 Å, 2/3 at 5.18 Å and 2/3 of the Sc–Sc pairs at 5.18 Å", "energy_meV_per_magnetic_atom": 7.3}, {"order": "spins opposed in none of the Y1–Y1 pairs at 3.38 Å, all at 5.18 Å and 2/3 of the Sc–Sc pairs at 5.18 Å (0.3 μB on only half of the Y and 0.4 μB on Sc)", "energy_meV_per_magnetic_atom": 9.1}]}, "structure": {"cell": {"a": 5.182, "c": 24.214}, "sites": [["Y", "6c", 0, 0, 0.1344], ["Y", "6c", 0, 0, 0.396], ["Sc", "3a", 0, 0, 0], ["Al", "6c", 0, 0, 0.2649]], "relaxed_in": "r²SCAN", "starting_structure": "a calculated one from the Alexandria database"}, "ground_state": {"method": "r²SCAN", "program": "dft", "energy_above_hull_meV_per_atom": 85}, "notes_on_the_results": {"notes": ["By their coarse meshes of k-points, the list's energies can be several meV off.", "DFT often gives a metal weak moments that the real one lacks, so this one's may not be real.", "This is the lowest state found from 11 collinear starts. The list's distances and energies, per magnetic atom, are from rougher runs with fewer k-points, on the structure relaxed from parallel spins. With the two compared states relaxed and with the full k-points, the best other state lies 7.1 meV per magnetic atom higher. The list leaves out further states, from +16.1 up. The atoms that count as magnetic here are half of the Y and all of the Sc."]}}